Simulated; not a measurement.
{"formula": "BaCuP2O7", "space_group": "P-1", "property": "surface energy and band edges", "of": {"face": "(0 0 1)", "termination": "BaO, with PO2 at 1.02 Å beneath it as cut"}, "method": {"name": "r²SCAN on a slab, with HSE06 for the band edges that are marked so", "program": "dft", "known_error": "Magnets with a gap are untested, and on ten faces of other crystals ionisation energies were on average 0.8 eV too low in r²SCAN and 0.4 eV off in HSE06, and up to 1.7 and 1.1 too low."}, "notes": ["The slab was started in the crystal's magnetic order, and no other was tried at the face.", "The band edges are the crystal's own, and leave out the face's states in the gap.", "The moments are sizes, for each element's outermost atoms, however deep those lie. Each is within a sphere whose radius is about 0.4 of its atom's shortest bond, so a change in that bond at the face changes the value by that alone.", "The cut breaks 25.9 Ba–O (2.70 to 3.01 Å) bonds per nm², for the two new faces together.", "The slab's atoms weren't shaken in DFT, so any distortion that orders the orbitals at the face may have been missed. In our tests with a U on six faces whose ions have a choice of orbitals, shaking lowered two surface energies, by 12 and 23%.", "The slab is bare and stoichiometric. A learned potential (PET-OMat) chose its cut and starting positions, from which r²SCAN relaxed it, with its middle held. A reconstruction may have been missed.", "The remaining notes are on the crystal's structure and ground state.", "r²SCAN can choose the wrong magnetic order, or give one to a crystal that really has none."], "caution": "The crystal's structure or ground state is in some doubt; see the notes after the results.", "values": {"surface_energy_J_per_m2": 0.69, "ionisation_energy_eV": 5.69, "electron_affinity_eV": 3.86, "ionisation_energy_hse06_eV": 6.98, "electron_affinity_hse06_eV": 2.66, "gap_at_face_eV": 1.51, "filled_surface_states_above_valence_top_eV": 0.33, "tensile_surface_stress_averaged_over_directions_N_per_m": -0.2, "outer_atoms_move_out_from_slab_middle_A": {"O": 0.12, "Ba": -0.47}, "moment_within_spheres_of_topmost_atoms_μB": {"Cu": 0.71}, "their_moment_within_spheres_in_the_crystal_μB": {"Cu": 0.72}}, "structure": {"cell": {"a": 5.225, "b": 7.424, "c": 7.598, "alpha": 103.07, "beta": 91.39, "gamma": 95.76}, "sites": [["Ba", "2i", 0.1943, 0.2764, 0.4267], ["Cu", "2i", 0.18, 0.1441, 0.9017], ["P", "2i", 0.2886, 0.6885, 0.902], ["P", "2i", 0.3108, 0.7662, 0.283], ["O", "2i", 0.0874, 0.888, 0.295], ["O", "2i", 0.0911, 0.8326, 0.9163], ["O", "2i", 0.2183, 0.5234, 0.75], ["O", "2i", 0.274, 0.6205, 0.0898], ["O", "2i", 0.2986, 0.6563, 0.4275], ["O", "2i", 0.4279, 0.1189, 0.711], ["O", "2i", 0.4365, 0.2191, 0.1012]], "relaxed_in": "r²SCAN", "starting_structure": "a measured one from the Crystallography Open Database", "slab": {"atoms": 132, "thickness_A": 22.2, "surface_cell": {"a": 8.64, "b": 9.5, "gamma": 70.2}}}, "ground_state": {"method": "r²SCAN", "program": "dft", "energy_above_hull_meV_per_atom": 0, "magnetic_order": "antiferromagnetic"}, "notes_on_the_results": {"notes": ["Another cut of this face gives 0.79 J/m².", "The remaining notes are on the crystal's structure and ground state.", "Without a U, the gap in r²SCAN of a compound with moments on an open d shell can be several times too narrow."]}, "run_times": {"this_property": ["The learned potential PET-OMat, first guess at the structure, which DFT may not use (44 atoms): 10 s on 4 vCPUs (Intel Xeon).", "The learned potential PET-OMat, screening and relaxations of candidate slabs, 4 runs: from 5.0 min (at most 96 atoms, 1 face) to 21 min (at most 200 atoms, 9 faces) on 16 vCPUs, summing to 38 min.", "r²SCAN relaxation in a fixed cell, 8 runs (spin-polarised, cell with vacuum): from 98 s (88 atoms, 6 k-points, 7 steps) to 5.3 min (132 atoms, 4 k-points, 13 steps) on 16 vCPUs (AMD EPYC), summing to 23 min.", "r²SCAN single point, 15 runs (spin-polarised): from 17 s (44 atoms, 24 k-points) to 2.7 min (132 atoms, 9 k-points, cell with vacuum) on 16 vCPUs (AMD EPYC), summing to 18 min.", "r²SCAN single point with band energies, 5 runs (spin-polarised): from 16 s (44 atoms, 12 k-points, bands at 1 k-point) to 5.0 min (132 atoms, 6 k-points, bands at 17 k-points, cell with vacuum) on 16 vCPUs (AMD EPYC), summing to 19 min.", "HSE06 single point with band energies (44 atoms, 12 k-points, bands at 4 k-points, spin-polarised): 1.8 min on 32 vCPUs (AMD EPYC).", "HSE06 single point, 4 runs (88 atoms, 4 k-points, spin-polarised, cell with vacuum): 94 min to 1.7 h each on 32 vCPUs (AMD EPYC), summing to 6.5 h.", "Together these used 236 vCPU-hours.", "These runs were for 4 cuts of its faces together."]}}